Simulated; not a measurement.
{"formula": "Na2HfWO6", "space_group": "R-3", "property": "refractive index and optical absorption", "method": {"name": "r²SCAN by independent particles, moved to HSE06's gap, without excitons, local fields, phonons or spin–orbit coupling", "program": "dft", "known_error": "In our tests on 54 crystals with direct gaps over 1.2 eV, it missed the refractive index measured below the gap by 3% on average, while Abbe numbers were about a quarter too high, and absorption near the edge was often only half the measured."}, "notes": ["If p, d or f levels of W form a band edge, spin–orbit coupling mixes them, which can brighten a weak or forbidden transition, though not one that parity forbids.", "The onsets share the error of HSE06's gap. In our tests on 25 oxides of early transition metals to which it gave 2 to 4 eV, HSE06 missed the measured gap, mostly an edge of absorption, by 0.4 eV on average, and was usually too wide.", "Coordinates of k are in the reciprocal axes of the conventional cell.", "The remaining notes are on the crystal's structure and ground state.", "The gap in r²SCAN is typically 20 to 30% too narrow, by our tests.", "With spin–orbit coupling a gap in r²SCAN is usually too narrow, so it needn't be nearer the real one than the gap without."], "caution": "Some of these results are doubtful; see the notes after them.", "structure": {"cell": {"a": 5.514, "c": 13.636}, "sites": [["Na", "6c", 0, 0, 0.2514], ["Hf", "3a", 0, 0, 0], ["W", "3b", 0, 0, 0.5], ["O", "18f", 0.0144, 0.4386, 0.2472]], "relaxed_in": "r²SCAN", "starting_structure": "a calculated one, made by putting other elements into a structure from the Materials Project or the Crystallography Open Database and relaxing it with the learned potential PET-OMat"}, "values": {"refractive_index_at_long_wavelengths": 2.11, "electronic_permittivity": 4.46, "refractive_index_at_589_nm": 2.19, "refractive_index_at_589_nm_by_polarisation": {"across c": 2.19, "along c": 2.2}, "birefringence_at_long_wavelengths": 0.006, "birefringence_at_589_nm": 0.01, "abbe_number": 19, "onset_of_direct_absorption_at_1_per_μm_eV": 4.21, "onset_above_band_gap_eV": 0.32, "onset_of_direct_absorption_at_10_per_μm_eV": 4.42, "direct_absorption_at_589_nm_per_μm": 0, "efficiency_of_an_ideal_solar_cell_0.5_μm_thick_by_direct_absorption_percent": 0.0}, "ground_state": {"method": "r²SCAN", "program": "dft", "energy_above_hull_meV_per_atom": 34, "magnetic_order": "none"}, "notes_on_the_results": {"notes": ["Every transition is moved up by 0.99 eV, which makes the least direct gap 3.92 eV, as in HSE06. The band gap in HSE06 is 3.89 eV, and without phonons nothing is absorbed between the two.", "The transition across r²SCAN's least direct gap, at the zone-boundary point k = (0, 0.5, 1), is forbidden or nearly so: its Kane energy 2|p|²/m is under 0.01 eV. The first transition at that point whose mean Kane energy is 1 eV or more lies 0.48 eV higher.", "The polarisations' onsets lie close together: their spread, from where one reaches 1 per μm to where all do, is 0.07 eV.", "Up to 11 eV, the mean ε₂, smoothed by 0.1 eV, has peaks of 8.5 at 5.7 eV, 4.6 at 8.2 eV and 4.3 at 10.3 eV.", "Spin–orbit coupling, which is left out, narrows the least direct gap by 0.12 eV, and may move the onsets by as much."]}, "run_times": {"this_property": ["HSE06 single point with band energies (10 atoms, 4×4×4 k-mesh, bands at 1 k-point): 7 s on 16 vCPUs (AMD EPYC).", "r²SCAN single point with independent-particle optics (10 atoms, 5×5×5 k-mesh, 85 bands, k·p interpolation between the k-points): 39 s on 4 vCPUs (Intel Xeon).", "r²SCAN single point with independent-particle optics (10 atoms, 5×5×5 k-mesh, 1 k-point for the optics, 26 empty bands): 10 s on 4 vCPUs (Intel Xeon).", "Together these used 5.1 vCPU-minutes."]}}